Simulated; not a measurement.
{"formula": "KClO4", "space_group": "Pnma", "property": "relaxed structure and ground state", "method": {"name": "r²SCAN0", "program": "dft", "in_general": "The crystal is relaxed with density functional theory in a plane-wave PAW code, using r²SCAN0, a hybrid of r²SCAN with a quarter of exact exchange, with spin. DFT starts from a learned potential's guess (PET-MAD or PET-OMat) where that lies near the starting structure, and from the starting structure too where the guess goes far. A few collinear magnetic orders are tried wherever a moment survives, and the relaxation keeps the starting symmetry unless such an order lowers it. All this is at 0 K, for perfectly ordered crystals, without zero-point energy, spin–orbit coupling, a Hubbard U or long-range dispersion forces. Here r²SCAN relaxes each crystal first and searches its magnetic orders. r²SCAN0 then relaxes it again on a coarser k-mesh, and its energy is corrected to the usual mesh by the change that r²SCAN shows between the two. In HSE06, where we tested it, that leaves an error of about 2 meV per atom in an insulator, and up to 20 in a metal. Where both functionals give a crystal no moments and a gap of over 0.15 eV, and r²SCAN shows that the coarser mesh displaces its structure, that is corrected in the same way."}, "structure": {"cell": {"a": 8.732, "b": 5.641, "c": 7.218}, "sites": [["K", "4c", 0.1813, 0.25, 0.1586], ["Cl", "4c", 0.0691, 0.25, 0.6867], ["O", "4c", 0.1926, 0.25, 0.5571], ["O", "4c", 0.426, 0.25, 0.9075], ["O", "8d", 0.0801, 0.0435, 0.802]], "relaxed_in": "r²SCAN0", "starting_structure": "a measured one from the Crystallography Open Database", "before_relaxation": {"space_group": "Pnma", "cell": {"a": 8.768, "b": 5.624, "c": 7.204}, "sites": [["K", "4c", 0.1804, 0.25, 0.1614], ["Cl", "4c", 0.0695, 0.25, 0.6884], ["O", "4c", 0.194, 0.25, 0.5571], ["O", "4c", 0.4254, 0.25, 0.9061], ["O", "8d", 0.0809, 0.0406, 0.8056]]}}, "values": {"volume_Å3_per_atom": 14.82, "density_g_per_cm3": 2.59, "formation_energy_eV_per_atom": -0.705, "band_gap_eV": 9.46, "least_direct_gap_eV": 9.51, "magnetic_order": "none"}, "measured": ["Measured at 120 K: a = 8.768 Å, b = 5.624 Å and c = 7.204 Å (Marabello et al., Acta Crystallographica A, 2004; COD 9011079). The relaxed volume is 0.1% larger. In the measured cell, the relaxed fractional coordinates put every atom within 0.04 Å of its measured place."], "notes_on_the_results": {"notes": ["Relaxed KClO₄: space group Pnma, 24 atoms in the primitive cell, 14.82 Å³ per atom, 2.59 g/cm³", "Neighbours: K has 10 O at 2.80 to 3.12 Å [2 more O at 3.47 Å]. Cl has 4 O (1 at 1.42 and 3 at 1.43 Å). O1 has 1 Cl at 1.43 Å and 3 K (1 at 2.88 and 2 at 3.12 Å). O2 has 1 Cl at 1.42 Å and 1 K at 2.80 Å. O3 has 1 Cl at 1.43 Å and 3 K (1 at 2.83, 1 at 2.86 and 1 at 2.96 Å).", "Formation energy: −0.705 eV per atom, from bcc K (space group Im-3m), Cl₂ molecules and O₂ molecules.", "Magnetism: no moments.", "r²SCAN had relaxed the crystal to 14.94 Å³ per atom.", "Band gap (r²SCAN0): 9.46 eV, indirect, from a point near k = (0, 0, 0.33) to Γ. At their nearest, the two edges' k-points lie 0.29 Å⁻¹ apart. The least direct gap is 9.51 eV, at Γ. On this structure r²SCAN's gap is 7.05 eV, and its least direct gap is 7.10 eV. Here k is in the reciprocal axes of the conventional cell."]}, "run_times": {"this_calculation": ["r²SCAN single point (24 atoms, 24 k-points, spin-polarised): 7 s on 16 vCPUs (Intel Xeon).", "r²SCAN single point, 3 runs (24 atoms): from 6 s (12 k-points) to 31 s (120 k-points) on 4 vCPUs (Intel Xeon), summing to 61 s.", "r²SCAN relaxation (24 atoms, 24 k-points, 5 steps): 31 s on 4 vCPUs (Intel Xeon Platinum 8488C).", "r²SCAN0 relaxation (24 atoms, 12 k-points, 6 steps): 29 s on 16 vCPUs (AMD EPYC 9R45).", "r²SCAN single point with band energies, 2 runs (24 atoms, 24 k-points): 11 s (bands at 14 k-points) and 39 s (bands at 53 k-points) on 4 vCPUs.", "r²SCAN0 single point with band energies (24 atoms, 16 k-points, bands at 2 k-points): 18 s on 16 vCPUs (AMD EPYC).", "Together these used 24 vCPU-minutes."]}}